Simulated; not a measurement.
{"formula": "Co4(C2O4)(PO4)2·2H2O", "space_group": "P2_1/c", "property": "electric field gradients and quadrupole couplings", "method": {"name": "r²SCAN+U+rVV10 (U = 2.3 eV on Co)", "program": "dft", "known_error": "In our tests on 74 crystals, none a known magnet or with a U, 83 quadrupole couplings lay typically 10% from the measured ones, but small ones can be far off, and in four salts with nearly degenerate d orbitals Fe's Mössbauer splittings were mostly 1.6 to 3 times too large."}, "notes": ["The gradients are for atoms at rest. Vzz is the tensor's principal value of largest size. A coupling is the size of eQVzz/h, for the isotope's tabulated quadrupole moment Q (Stone, IAEA, INDC(NDS)-0833, 2021). A site's number counts its element's sites in the structure's order.", "The gradients are those of the magnetic state, whose order, uneven filling of the orbitals or slight distortion can give a site a gradient or an asymmetry that the structure's symmetry forbids. Where it makes a site's atoms differ, the largest is given. An NQR line leaves out the hyperfine field of that order, which would split it.", "Our tests had no ²H. Where water or a CH₃, NH₃ or NH₄ group turns, a measured coupling is an average, and can be far smaller.", "The remaining notes are on the crystal's structure and ground state.", "In our tests on oxides, the gap in r²SCAN with a U missed measured ones by 0.5 eV on average, and was about as often too wide as too narrow.", "r²SCAN+U+rVV10 can choose the wrong magnetic order, or give one to a crystal that really has none."], "caution": "Some of these results are doubtful; see the notes after them.", "values": {"sites": {"Co1": {"Vzz_1e21_V_per_m2": -9.16, "asymmetry": 0.3, "Vzz_axis": "at 51° to its shortest bond (to O)", "isotope": "59Co", "quadrupole_coupling_size_MHz": 93.0, "highest_NQR_line_MHz": 19.8}, "Co2": {"Vzz_1e21_V_per_m2": -9.45, "asymmetry": 0.62, "Vzz_axis": "at 56° to its shortest bond (to O)", "isotope": "59Co", "quadrupole_coupling_size_MHz": 96.0, "highest_NQR_line_MHz": 19.7}, "H1": {"Vzz_1e21_V_per_m2": 3.04, "asymmetry": 0.09, "isotope": "2H", "quadrupole_coupling_size_MHz": 0.21, "highest_NQR_line_MHz": 0.162}, "H2": {"Vzz_1e21_V_per_m2": 3.3, "asymmetry": 0.11, "isotope": "2H", "quadrupole_coupling_size_MHz": 0.228, "highest_NQR_line_MHz": 0.177}, "C": {"Vzz_1e21_V_per_m2": 3.76, "asymmetry": 0.37}, "P": {"Vzz_1e21_V_per_m2": 2.15, "asymmetry": 0.79}, "O1": {"Vzz_1e21_V_per_m2": 7.63, "asymmetry": 0.52, "isotope": "17O", "quadrupole_coupling_size_MHz": 4.72, "highest_NQR_line_MHz": 1.35}, "O2": {"Vzz_1e21_V_per_m2": 7.4, "asymmetry": 0.65, "isotope": "17O", "quadrupole_coupling_size_MHz": 4.58, "highest_NQR_line_MHz": 1.28}, "O3": {"Vzz_1e21_V_per_m2": 8.62, "asymmetry": 0.51, "isotope": "17O", "quadrupole_coupling_size_MHz": 5.34, "highest_NQR_line_MHz": 1.53}, "O4": {"Vzz_1e21_V_per_m2": -11.4, "asymmetry": 0.76, "isotope": "17O", "quadrupole_coupling_size_MHz": 7.06, "highest_NQR_line_MHz": 1.94}, "O5": {"Vzz_1e21_V_per_m2": 9.8, "asymmetry": 0.87, "isotope": "17O", "quadrupole_coupling_size_MHz": 6.07, "highest_NQR_line_MHz": 1.64}, "O6": {"Vzz_1e21_V_per_m2": 8.22, "asymmetry": 0.68, "isotope": "17O", "quadrupole_coupling_size_MHz": 5.09, "highest_NQR_line_MHz": 1.42}, "O7": {"Vzz_1e21_V_per_m2": -10.5, "asymmetry": 0.75, "isotope": "17O", "quadrupole_coupling_size_MHz": 6.49, "highest_NQR_line_MHz": 1.79}}}, "structure": {"cell": {"a": 7.82, "b": 4.757, "c": 15.297, "beta": 115.85}, "sites": [["Co", "4e", 0.0678, 0.0322, 0.3604], ["Co", "4e", 0.3876, 0.5302, 0.3027], ["H", "4e", 0.1342, 0.7643, 0.0161], ["H", "4e", 0.2903, 0.5273, 0.035], ["C", "4e", 0.4322, 0.1239, 0.9926], ["P", "4e", 0.188, 0.5273, 0.6867], ["O", "4e", 0.0357, 0.6383, 0.5906], ["O", "4e", 0.1445, 0.6731, 0.7671], ["O", "4e", 0.1847, 0.2053, 0.6919], ["O", "4e", 0.211, 0.6684, 0.9879], ["O", "4e", 0.3316, 0.1996, 0.9058], ["O", "4e", 0.3879, 0.6404, 0.7092], ["O", "4e", 0.433, 0.2329, 0.0672]], "relaxed_in": "r²SCAN+U+rVV10 (U = 2.3 eV on Co)", "starting_structure": "a calculated one from the Materials Project"}, "ground_state": {"method": "r²SCAN+U+rVV10", "program": "dft", "energy_above_hull_meV_per_atom": 36, "magnetic_order": "antiferromagnetic"}, "notes_on_the_results": {"notes": ["By Löwdin's projections, Co1's d orbitals hold 7.22 electrons, and dxy + dx²−y² − (dxz + dyz)/2 − dz² is −0.38, with z along the axis of Vzz; Co2's d orbitals hold 7.22 electrons, and dxy + dx²−y² − (dxz + dyz)/2 − dz² is −0.33, with z along the axis of Vzz. These counts move charge from anions to cations, so they compare only between sites with like neighbours, and to about 0.03 electron. A positive imbalance makes Vzz more positive, but uneven p orbitals, which aren't counted, often outweigh it.", "Where the asymmetry is near 1, Vzz's sign and axis say little.", "The remaining notes are on the crystal's structure and ground state.", "The electrons with a U may settle in several states, and this is the lowest that a search found in this cell."]}, "run_times": {"this_property": ["r²SCAN+U+rVV10 single point with electric field gradients (52 atoms, 80 k-points, spin-polarised): 4.0 min on 16 vCPUs (Intel Xeon).", "r²SCAN+U+rVV10 single point (52 atoms, 80 k-points, spin-polarised): 6.4 min on 16 vCPUs (Intel Xeon).", "Together these used 2.8 vCPU-hours."]}}